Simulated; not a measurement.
{"formula": "Ba2Zn2Sb2O", "space_group": "P6_3/mmc", "property": "dielectric response", "method": {"name": "r²SCAN perturbation theory for the field, and r²SCAN+rVV10 finite displacements for the vibrations, at 0 K", "program": "dft", "known_error": "In our tests against measurements, in r²SCAN, electronic permittivities of main-group and closed-shell compounds were typically 4% too high (65 crystals), and static ones under 20 were 4% off (85, mostly measured at room temperature)."}, "notes": ["In our tests on crystals that have gaps under 1.5 eV and no Pb or Bi, the electronic permittivity was up to 40% off.", "The indices and the reflectance, at normal incidence, hold well below the gap and above the vibrations, and the polarisability is by Clausius and Mossotti's relation. A single permittivity is a mean over directions, and the single index and the reflectance follow from the mean electronic permittivity. The principal indices are listed lowest first, and the birefringence is their spread.", "Tensors have x along a and y in the plane of a and b, and a Born tensor is that of the atom at its site's listed position, with a row for each direction of the field. An element's sites are numbered in the structure's order.", "The listed frequencies are harmonic, at Γ and transverse, with each degenerate set given once. Stability away from Γ wasn't calculated.", "The values leave out spin–orbit coupling.", "The remaining notes are on the crystal's structure and ground state.", "The gap of an oxide of Zn, Cd, In or tetravalent Sn in r²SCAN+rVV10 is often half the real one.", "With spin–orbit coupling a gap in r²SCAN+rVV10 is usually too narrow, so it needn't be nearer the real one than the gap without."], "caution": "Some of these results are doubtful; see the notes after them.", "structure": {"cell": {"a": 4.578, "c": 20.086}, "sites": [["Ba", "2a", 0, 0, 0], ["Ba", "2b", 0, 0, 0.25], ["Zn", "4f", "1/3", "2/3", 0.1493], ["Sb", "4f", "1/3", "2/3", 0.6134], ["O", "2c", "1/3", "2/3", 0.25]], "relaxed_in": "r²SCAN+rVV10", "starting_structure": "a calculated one from the Open Quantum Materials Database"}, "values": {"static_permittivity": 18.0, "electronic_permittivity": 10.6, "ionic_permittivity": 7.42, "refractive_index": 3.25, "principal_refractive_indices": [2.722, 3.484, 3.484], "birefringence": 0.762, "reflectance_below_the_gap": 0.28, "electronic_polarisability_Å3_per_formula_unit": 33.1, "static_permittivity_tensor": [[19.5, 0, 0], [0, 19.5, 0], [0, 0, 14.9]], "electronic_permittivity_tensor": [[12.1, 0, 0], [0, 12.1, 0], [0, 0, 7.41]], "born_charges_e": [{"site": "Ba1", "mean": 2.5, "tensor": [[2.3, 0, 0], [0, 2.3, 0], [0, 0, 2.9]]}, {"site": "Ba2", "mean": 2.9, "tensor": [[3.03, 0, 0], [0, 3.03, 0], [0, 0, 2.63]]}, {"site": "Zn", "mean": 2.01, "tensor": [[2.18, 0, 0], [0, 2.18, 0], [0, 0, 1.68]]}, {"site": "Sb", "mean": -3.01, "tensor": [[-3.52, 0, 0], [0, -3.52, 0], [0, 0, -2.01]]}, {"site": "O", "mean": -3.39, "tensor": [[-2.65, 0, 0], [0, -2.65, 0], [0, 0, -4.88]]}], "infrared_active_frequencies_cm-1": [70, 100, 106, 113, 139, 165, 275, 459], "permittivity_that_each_adds": [0.0, 1.72, 0.84, 0.99, 0.02, 2.05, 1.15, 0.64], "other_optical_frequencies_cm-1": [38, 45, 53, 68, 74, 89, 96, 105, 127, 137, 140, 164, 165, 166, 181, 182, 275, 517], "highest_polar_longitudinal_frequency_cm-1": 517}, "ground_state": {"method": "r²SCAN+rVV10", "program": "dft", "energy_above_hull_meV_per_atom": 0, "magnetic_order": "none"}, "notes_on_the_results": {"notes": ["The least direct gap is only 1.02 eV in r²SCAN+rVV10, whose gaps are usually too narrow, so the electronic permittivity and the figures that grow with it may be too large. In our tests r²SCAN's ε∞ was 7% above measurement in GaAs, but 29% in Cu₂O, whose band edge has d states.", "Of the 7.42 that the ions add to the mean permittivity, 2.05 comes from the vibration at 165 cm⁻¹ (kinetic energy 66% Zn and 30% Sb), 1.72 from that at 100 cm⁻¹ (56% Ba and 33% Sb) and 1.15 from that at 275 cm⁻¹ (95% O). The polar vibrations' mean frequency, weighted by what each adds and taken over inverse squares, is 133 cm⁻¹.", "The lowest optical vibration's kinetic energy is 38% Ba, 32% Sb and 27% Zn, and the highest one's 93% O.", "The structure's symmetry forbids piezoelectricity."]}, "run_times": {"this_property": ["r²SCAN+rVV10 finite-difference Γ-point phonons with their ground state (14 atoms, 98 k-points): 64 s on 16 vCPUs (AMD EPYC).", "r²SCAN DFPT permittivity and Born charges with their ground state (14 atoms, 98 k-points, 242-point k-mesh for the density and further k-points of its own for the field's response): 2.2 min on 16 vCPUs (AMD EPYC).", "Together these used 53 vCPU-minutes."]}}